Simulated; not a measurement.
{"material": "Ru on InP(001)", "family": "semiconductors under one contact", "design": {"semiconductor": "InP", "face": "(001)", "contact": "Ru"}, "name": "Ru on InP(001)", "semiconductor": "InP", "semiconductor_face": "(001)", "contact": "Ru", "contact_structure": "hcp", "contact_space_group": "P6_3/mmc", "spin": "none, so any magnetic order is left out", "terminating_element": null, "segregated_element": null, "method": "Periodic cells of alternating semiconductor and contact, each with two interfaces and its own orientation of the contact, which takes the strain. The learned potential PET-MAD chose each cell's endings and arrangement. Our DFT code then relaxed all but the semiconductor's middle in r²SCAN (PAW, 480 eV). A barrier joins r²SCAN's Fermi level to the bulk's HSE06 band edges through the electrostatic potential in that middle, with spin–orbit coupling in the valence edge. It and the interface energy are means of the cell's two interfaces. The interface energy is against the bulk semiconductor and the strained contact, whose strain energy is the learned potential's, at the chemical potentials given, and against the pure element for any added atoms. A relaxation has settled once its forces are under 0.12 eV/Å and the next step promises under 0.03 eV, or once they are under 0.35 eV/Å and two steps have gained under 0.03 eV.", "check_against_measurements": {"summary": "The calculated electron barriers were compared with 84 published values, for cleanly laid metals and a few silicides on 16 semiconductors, and their difference between two semiconductors under one contact was 0.42 eV off (root mean square), or 0.38 eV without two partly finished cases. Diamond, SiC, GaN and ZnO were then set aside, as their barriers had been 0.6 to 1.2 eV off in separate checks of changing the contact, and on the other eleven it was 0.30 eV off, against 0.58 eV for predicting none, with barriers that were 0.16 eV too low on average, and nearly 0.4 eV on ZnS, ZnTe and CdTe. The difference between two contacts on one III–V crystal was worse than predicting none, and so was that between two nitrides or other such compounds on Si or Ge. On Ge, counting a later comparison, six of the seven contacts that were calculated under 0.35 eV measure 0.49 to 0.60. The ordered alloys, InAs, GaSb, AlSb, AlP, BP, BAs, BeTe, CdSe, the polar faces of CdS, compound contacts on any of these but Si and Ge, hole barriers, interface energies and the effect of changing the face are unchecked.", "properties": {"electron barrier": {"bar": "missed, with an error in a change of 0.42 eV, against a bar of 0.40 and 1.50 for predicting no change, once two partly finished cases are counted", "least_change_taken_as_resolved": "0.45 eV"}}, "failed": {"a barrier's change between two contacts on one III–V crystal": "an error in a change of 0.22 eV, against a bar of 0.40 and 0.17 for predicting no change", "a barrier's change between two nitrides or other such compounds on Si or Ge": "an error in a change of 0.36 eV, against a bar of 0.40 and 0.26 for predicting no change"}}, "notes": ["with one cell, the barrier is that of the arrangement found, and another search could give a different one", "every interface is clean and at 0 K; the search lets the outer 3 to 4 Å of each crystal mix, which for a reactive metal can take up most or all of the contact, as that may be only 11 Å thick", "the search is short and can miss the lowest arrangement, and the barriers have no image lowering or band bending", "VASP supplied the band edges' small steps from the k-mesh to the true extrema, and the spin–orbit shift", "the k-mesh is shifted to leave out the zone's centre, so states at a band's very edge aren't sampled; a negative barrier means that the Fermi level lies in the band, and its size is rough"], "caution": "Some of these results are doubtful; see the notes after them.", "electron_barrier_eV": 0.45, "hole_barrier_eV": 0.89, "hse06_band_gap_eV": 1.34, "interface_energy_J_per_m2": 0.32, "values_are": "means over the cells", "cells_without_a_result": 0, "barrier_standard_error_eV": 0.14, "barrier_standard_error_is": "from the 0.14 eV by which such a contact's cells usually scatter", "chemical_potentials_against_the_elements_eV": {"In": -0.38, "P": -0.38, "Ru": 0.0}, "cells": [{"contact_face": "(10-10)", "contact_strains_percent": [2.9, -2.1], "area_angstrom2": 69.7, "formula": "In32P39Ru72", "electron_barrier_eV": 0.45, "hole_barrier_eV": 0.89, "interface_energy_J_per_m2": 0.32, "k_mesh": [4, 4, 1], "largest_force_eV_per_angstrom": 0.105, "relaxation_settled": true, "thickest_mixed_layer_angstrom": 1.0, "contact_atoms": 72, "contact_atoms_over_3.6_angstrom_from_the_semiconductors": 40, "structure_from_the_learned_potential": {"lattice_angstrom": [[8.349, 0.0, 0.0], [0.0, 8.349, 0.0], [2.778, -0.066, 39.312]], "species": ["Ru", "Ru", "Ru", "Ru", "Ru", "Ru", "Ru", "Ru", "Ru", "Ru", "Ru", "Ru", "Ru", "Ru", "Ru", "Ru", "Ru", "P", "P", "P", "P", "P", "P", "Ru", "In", "In", "In", "In", "P", "P", "P", "P", "In", "In", "In", "In", "P", "P", "P", "P", "In", "In", "In", "In", "P", "P", "P", "P", "In", "In", "In", "In", "P", "P", "P", "P", "In", "In", "In", "In", "P", "P", "P", "P", "In", "In", "In", "In", "P", "P", "P", "P", "In", "In", "In", "In", "P", "P", "P", "P", "In", "In", "In", "In", "Ru", "P", "P", "P", "P", "Ru", "Ru", "Ru", "Ru", "Ru", "P", "Ru", "Ru", "Ru", "Ru", "Ru", "Ru", "Ru", "Ru", "Ru", "Ru", "Ru", "Ru", "Ru", "Ru", "Ru", "Ru", "Ru", "Ru", "Ru", "Ru", "Ru", "Ru", "Ru", "Ru", "Ru", "Ru", "Ru", "Ru", "Ru", "Ru", "Ru", "Ru", "Ru", "Ru", "Ru", "Ru", "Ru", "Ru", "Ru", "Ru", "Ru", "Ru", "Ru", "Ru", "Ru", "Ru", "Ru", "Ru"], "cartesian_positions_angstrom": [[5.556, 6.258, -15.496], [2.786, 6.257, -15.5], [0.003, 6.257, -15.457], [2.74, 2.081, -15.256], [5.606, 2.081, -15.251], [0.0, 2.083, -15.218], [6.965, 8.194, -14.441], [6.965, 4.317, -14.443], [1.383, 4.315, -14.443], [4.171, 4.268, -14.451], [1.384, 8.197, -14.442], [4.171, 8.242, -14.449], [5.522, 6.256, -12.931], [2.826, 6.254, -12.932], [6.94, 2.081, -12.794], [1.409, 2.081, -12.792], [8.348, 6.255, -12.667], [5.545, 3.995, -12.555], [2.802, 3.994, -12.553], [5.544, 0.17, -12.552], [2.802, 0.169, -12.55], [-0.0, 3.943, -12.486], [8.348, 0.219, -12.484], [4.174, 2.086, -12.422], [6.663, 6.255, -10.457], [1.683, 6.254, -10.458], [2.419, 2.081, -10.204], [5.923, 2.084, -10.204], [6.277, 4.228, -8.868], [2.072, 4.227, -8.869], [2.073, 8.285, -8.87], [6.278, 8.286, -8.871], [4.173, 4.226, -7.394], [4.175, 8.296, -7.394], [-0.0, 4.15, -7.372], [-0.0, 8.372, -7.374], [4.175, 6.26, -5.876], [4.176, 2.086, -5.952], [0.001, 6.261, -5.914], [0.001, 2.085, -5.887], [6.262, 2.087, -4.428], [6.262, 6.262, -4.428], [2.087, 2.087, -4.428], [2.087, 6.262, -4.428], [6.262, 4.174, -2.952], [6.262, 0.0, -2.952], [2.087, 4.174, -2.952], [2.087, 0.0, -2.952], [0.0, 8.349, -1.476], [0.0, 4.174, -1.476], [4.174, 8.349, -1.476], [4.174, 4.174, -1.476], [0.0, 2.087, 0.0], [0.0, 6.262, 0.0], [4.174, 2.087, 0.0], [4.174, 6.262, 0.0], [2.087, 6.262, 1.476], [2.087, 2.087, 1.476], [6.262, 6.262, 1.476], [6.262, 2.087, 1.476], [2.087, 0.0, 2.952], [2.087, 4.174, 2.952], [6.262, 0.0, 2.952], [6.262, 4.174, 2.952], [4.174, 4.174, 4.428], [4.174, 8.349, 4.428], [0.0, 4.174, 4.428], [0.0, 0.0, 4.428], [4.174, 6.25, 5.912], [4.175, 2.099, 5.922], [-0.0, 6.262, 5.91], [-0.0, 2.086, 5.889], [6.287, 2.11, 7.379], [6.259, 6.248, 7.393], [2.061, 2.109, 7.378], [2.088, 6.246, 7.392], [6.198, 8.352, 8.846], [2.141, 8.351, 8.844], [1.98, 4.185, 8.915], [6.368, 4.187, 8.918], [4.172, 3.624, 10.116], [8.343, 0.004, 10.21], [4.167, 0.264, 10.482], [8.345, 4.144, 10.753], [4.163, 2.289, 12.334], [1.644, 1.805, 12.605], [6.685, 1.806, 12.608], [1.564, 6.471, 12.614], [6.761, 6.473, 12.615], [8.338, 8.328, 12.814], [6.499, 4.135, 12.901], [1.821, 4.133, 12.902], [5.443, 8.289, 13.057], [2.885, 8.288, 13.055], [4.162, 4.375, 13.325], [8.339, 6.071, 14.421], [8.34, 2.113, 14.491], [2.78, 6.093, 14.63], [5.549, 6.098, 14.634], [5.573, 2.094, 14.671], [2.755, 2.096, 14.67], [1.364, 8.283, 15.308], [6.966, 8.283, 15.311], [4.163, 8.274, 15.378], [6.982, 4.101, 15.513], [1.347, 4.101, 15.513], [4.166, 4.081, 15.603], [1.361, 1.986, 16.978], [1.375, 6.222, 16.949], [6.97, 1.986, 16.98], [6.956, 6.222, 16.95], [4.166, 1.984, 17.051], [4.164, 6.214, 17.018], [8.34, 4.105, 17.754], [8.342, 8.274, 17.74], [5.597, 4.098, 17.768], [5.578, 8.278, 17.731], [2.733, 4.097, 17.767], [2.752, 8.278, 17.73], [8.344, 2.018, 19.336], [8.343, 6.189, 19.298], [5.572, 2.012, 19.317], [5.572, 6.193, 19.285], [2.757, 2.012, 19.317], [2.755, 6.194, 19.282], [6.951, 4.095, 20.12], [6.957, 8.284, 20.099], [4.163, 4.095, 20.1], [4.163, 8.284, 20.082], [1.386, 4.095, 20.123], [1.38, 8.285, 20.102], [6.954, 2.014, 21.704], [6.951, 6.192, 21.623], [4.178, 2.013, 21.697], [4.153, 6.193, 21.625], [1.375, 2.014, 21.712], [1.399, 6.193, 21.64], [5.555, 4.077, 22.401], [5.555, 8.302, 22.397], [2.779, 4.073, 22.422], [2.78, 8.306, 22.418], [8.346, 4.077, 22.412], [8.346, 8.302, 22.404]]}, "structure_relaxed_in_r2scan": {"lattice_angstrom": [[8.349, 0.0, 0.0], [0.0, 8.349, 0.0], [2.777, -0.077, 39.282]], "species": ["Ru", "Ru", "Ru", "Ru", "Ru", "Ru", "Ru", "Ru", "Ru", "Ru", "Ru", "Ru", "Ru", "Ru", "Ru", "Ru", "Ru", "P", "P", "P", "P", "P", "P", "Ru", "In", "In", "In", "In", "P", "P", "P", "P", "In", "In", "In", "In", "P", "P", "P", "P", "In", "In", "In", "In", "P", "P", "P", "P", "In", "In", "In", "In", "P", "P", "P", "P", "In", "In", "In", "In", "P", "P", "P", "P", "In", "In", "In", "In", "P", "P", "P", "P", "In", "In", "In", "In", "P", "P", "P", "P", "In", "In", "In", "In", "Ru", "P", "P", "P", "P", "Ru", "Ru", "Ru", "Ru", "Ru", "P", "Ru", "Ru", "Ru", "Ru", "Ru", "Ru", "Ru", "Ru", "Ru", "Ru", "Ru", "Ru", "Ru", "Ru", "Ru", "Ru", "Ru", "Ru", "Ru", "Ru", "Ru", "Ru", "Ru", "Ru", "Ru", "Ru", "Ru", "Ru", "Ru", "Ru", "Ru", "Ru", "Ru", "Ru", "Ru", "Ru", "Ru", "Ru", "Ru", "Ru", "Ru", "Ru", "Ru", "Ru", "Ru", "Ru", "Ru", "Ru"], "cartesian_positions_angstrom": [[5.598, 6.256, -15.446], [2.751, 6.257, -15.446], [0.005, 6.255, -15.409], [2.767, 2.08, -15.239], [5.586, 2.086, -15.23], [-0.002, 2.08, -15.232], [6.981, 8.243, -14.479], [6.984, 4.267, -14.472], [1.375, 4.261, -14.476], [4.169, 4.272, -14.481], [1.37, 8.249, -14.48], [4.176, 8.237, -14.485], [5.433, 6.252, -12.893], [2.922, 6.257, -12.886], [6.949, 2.078, -12.752], [1.401, 2.08, -12.74], [8.347, 6.256, -12.68], [5.542, 3.986, -12.603], [2.806, 3.99, -12.598], [5.541, 0.171, -12.604], [2.805, 0.172, -12.604], [0.002, 3.965, -12.545], [8.351, 0.197, -12.544], [4.175, 2.078, -12.515], [6.683, 6.254, -10.465], [1.668, 6.256, -10.466], [2.472, 2.08, -10.196], [5.881, 2.08, -10.201], [6.268, 4.232, -8.876], [2.082, 4.234, -8.876], [2.082, 8.277, -8.875], [6.268, 8.277, -8.878], [4.175, 4.228, -7.394], [4.175, 8.288, -7.394], [0.0, 4.145, -7.388], [0.0, 8.37, -7.388], [4.175, 6.258, -5.87], [4.174, 2.084, -5.95], [-0.0, 6.258, -5.92], [-0.0, 2.084, -5.893], [6.262, 2.087, -4.428], [6.262, 6.262, -4.428], [2.087, 2.087, -4.428], [2.087, 6.262, -4.428], [6.262, 4.174, -2.952], [6.262, 0.0, -2.952], [2.087, 4.174, -2.952], [2.087, 0.0, -2.952], [0.0, 8.349, -1.476], [0.0, 4.174, -1.476], [4.174, 8.349, -1.476], [4.174, 4.174, -1.476], [0.0, 2.087, 0.0], [0.0, 6.262, 0.0], [4.174, 2.087, 0.0], [4.174, 6.262, 0.0], [2.087, 6.262, 1.476], [2.087, 2.087, 1.476], [6.262, 6.262, 1.476], [6.262, 2.087, 1.476], [2.087, 0.0, 2.952], [2.087, 4.174, 2.952], [6.262, 0.0, 2.952], [6.262, 4.174, 2.952], [4.174, 4.174, 4.428], [4.174, 8.349, 4.428], [0.0, 4.174, 4.428], [0.0, 0.0, 4.428], [4.174, 6.25, 5.917], [4.174, 2.099, 5.93], [-0.0, 6.268, 5.907], [-0.001, 2.083, 5.886], [6.293, 2.107, 7.387], [6.263, 6.24, 7.393], [2.054, 2.108, 7.388], [2.084, 6.239, 7.394], [6.184, 8.348, 8.856], [2.163, 8.348, 8.856], [1.964, 4.184, 8.925], [6.379, 4.183, 8.924], [4.172, 3.625, 10.091], [8.347, -0.017, 10.191], [4.173, 0.281, 10.529], [8.342, 4.14, 10.774], [4.167, 2.353, 12.354], [1.648, 1.822, 12.627], [6.694, 1.821, 12.629], [1.564, 6.468, 12.635], [6.773, 6.469, 12.634], [8.346, 8.334, 12.824], [6.569, 4.116, 12.928], [1.76, 4.116, 12.929], [5.46, 8.3, 13.039], [2.88, 8.299, 13.041], [4.167, 4.393, 13.393], [8.343, 6.088, 14.471], [8.343, 2.114, 14.528], [2.801, 6.101, 14.624], [5.544, 6.104, 14.628], [5.567, 2.084, 14.674], [2.772, 2.084, 14.673], [1.385, 8.275, 15.303], [6.958, 8.275, 15.302], [4.17, 8.255, 15.364], [6.961, 4.098, 15.504], [1.38, 4.097, 15.505], [4.171, 4.075, 15.624], [1.364, 1.986, 16.976], [1.383, 6.202, 16.949], [6.976, 1.985, 16.973], [6.96, 6.204, 16.943], [4.17, 1.971, 17.03], [4.17, 6.207, 17.004], [8.344, 4.098, 17.735], [8.345, 8.265, 17.719], [5.601, 4.088, 17.779], [5.579, 8.268, 17.73], [2.742, 4.086, 17.78], [2.763, 8.27, 17.729], [8.344, 2.001, 19.31], [8.348, 6.182, 19.286], [5.57, 1.997, 19.318], [5.572, 6.186, 19.29], [2.768, 1.997, 19.319], [2.765, 6.187, 19.282], [6.962, 4.086, 20.117], [6.964, 8.272, 20.092], [4.17, 4.082, 20.104], [4.169, 8.273, 20.078], [1.381, 4.084, 20.116], [1.377, 8.274, 20.09], [6.95, 2.001, 21.698], [6.946, 6.181, 21.636], [4.173, 1.999, 21.711], [4.156, 6.183, 21.618], [1.383, 2.0, 21.71], [1.405, 6.183, 21.624], [5.567, 4.075, 22.391], [5.564, 8.28, 22.388], [2.778, 4.082, 22.402], [2.779, 8.278, 22.406], [8.34, 4.075, 22.4], [8.338, 8.28, 22.392]]}}], "notes_on_the_results": {"notes": ["in cell 1 the two interfaces together are rich in the semiconductor's anions, as the search could choose among a face's endings and add atoms; a real contact with fewer to draw on could have another barrier", "the chemical potentials given are in the middle of the range that the two crystals allow; the search could add or remove atoms at those, as if from a reservoir, and the interface energy includes what that gained; had the two crystals been their only source, with pure elements left over, the same cells would give about 0.6 J/m², or less if those elements reacted in turn"]}, "run_times": ["structure search with the learned potential PET-MAD, 4 runs (143 to 238 atoms): 599 to 1,095 s each on 16 vCPUs (AMD EPYC, Intel Xeon).", "r²SCAN relaxation in our DFT code (143 atoms): 329 s on 16 vCPUs (AMD EPYC).", "r²SCAN single point in our DFT code (143 atoms): 1,037 s on 16 vCPUs (AMD EPYC)."]}